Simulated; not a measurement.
{"formula": "Y3Ni2Ge4", "space_group": "C2/m", "property": "orbital make-up of the electronic states", "method": {"name": "r²SCAN, with Löwdin's projections of the states", "program": "our DFT code", "known_error": "In our tests on 61 crystals, our DFT code and VASP agreed within 0.05 eV on a centre and 1 point on a share nine times in ten, but another choice of orbitals often changes a share by 10 to 60% of itself, and typically moves a centre by 0.1 eV, or by 0.3 for an early metal's d and 0.7 for a metal's p."}, "notes": ["Our DFT code projects the states on free atoms' orbitals, made orthogonal by Löwdin's method, and our own script averages over energy, so counts and shares are approximate.", "A shell's centre is the mean energy of the middle 80% of its filled states, over all its element's atoms, and its marks are the means around their 10% and 90% points. Its count includes its share of the bonds, so a formally empty shell has one too.", "Energies are from the Fermi level, and states are counted down to −12 eV, or −17 for Y 4d, Ge 4s and Ge 4p. A shell may have gaps between its marks, so its centre is a mean and needn't be a level. Weight in a distant band can pull a mark far out, and the centre too.", "Densities of states are of both spins, and are converged to about 5%, except beside narrow peaks and in dips. Those at the Fermi level are averaged over about 0.1 eV, so beside a steep edge they take in its tail.", "The rest of the states lies in shells that aren't named, such as most elements' outer s, or in no orbital, as between the atoms. Most metals' empty p shells aren't projected on, so their neighbours' counts and shares take in part of that weight.", "The d shell of Y is wide enough to take in part of the neighbours' states, so its weight in the filled states and at the Fermi level can be too high."], "values": {"filled_shells": {"Y 4d": {"electrons_per_atom": 2.2, "centre_eV": -2.64, "lower_mark_eV": -8.1, "upper_mark_eV": -0.3}, "Ni 3d": {"electrons_per_atom": 8.9, "centre_eV": -2.04, "lower_mark_eV": -3.3, "upper_mark_eV": -0.8}, "Ge 4s": {"electrons_per_atom": 1.4, "centre_eV": -8.94, "lower_mark_eV": -10.6, "upper_mark_eV": -4.9}, "Ge 4p": {"electrons_per_atom": 3.0, "centre_eV": -3.05, "lower_mark_eV": -5.8, "upper_mark_eV": -0.9}}, "states_at_the_fermi_level_per_eV_per_atom": 0.44, "mean_states_per_eV_per_atom_in_ranges_from_the_fermi_level": {"−1.5 to 0 eV": 0.7, "−0.3 to 0 eV": 0.56, "0 to 0.3 eV": 0.41, "0 to 1.5 eV": 0.39}, "shares_at_the_fermi_level_percent": {"Y 4d": 41, "Ni 3d": 30, "Ge 4p": 23, "Ge 4s": 2, "the rest": 5}, "states_at_the_fermi_level_per_eV_per_atom_of_its_element": {"Y 4d": 0.54, "Ni 3d": 0.6, "Ge 4s": 0.017, "Ge 4p": 0.22}}, "structure": {"cell": {"a": 10.617, "b": 4.13, "c": 8.032, "beta": 106.61}, "sites": [["Y", "2a", 0, 0, 0], ["Y", "4i", 0.3757, 0, 0.3072], ["Ni", "4i", 0.3065, 0, 0.6292], ["Ge", "4i", 0.0922, 0, 0.3993], ["Ge", "4i", 0.2913, 0, 0.9226]], "relaxed_in": "r²SCAN", "starting_structure": "a calculated one from the Open Quantum Materials Database"}, "ground_state": {"method": "r²SCAN", "program": "our DFT code", "energy_above_hull_meV_per_atom": 6, "magnetic_order": "none"}, "notes_on_the_results": {"notes": ["Within 1.5 eV of the Fermi level the density of states, per eV and atom and averaged over about 0.1 eV, is highest (1.31) at the lower end of that range. Within 1.5 eV of the Fermi level it is lowest (0.24) at +1.40 eV."]}, "run_times": {"this_property": ["Our DFT code, r²SCAN single point with density of states (9 atoms, 405 k-points, 2,601-point k-mesh for the density of states): 55 s on 16 vCPUs (AMD EPYC)."]}}